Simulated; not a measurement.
{"material": "amorphous Si₉₂Zr₈ oxide", "family": "silicate glasses and oxynitrides", "design": {"base": "Si", "second": "Zr", "second_percent": 8, "third": null, "third_percent": 0, "fourth": null, "fourth_percent": 0, "nitrogen": 0}, "nominal_atomic_percent": {"O": 66.67, "Si": 30.67, "Zr": 2.67}, "method": "The learned potential PET-MAD-S 1.6 cooled 6 melts of about 100 atoms (starting temperature 4200 to 4500 K) at 92 to 99 K/ps, with its pressure corrected to DFT's, to 45% of their starting temperature, and then to 300 K in a few ps. r²SCAN+rVV10 then relaxed each glass's atoms and volume at 0 K. Springs kept the hot anions from pairing. So fast a quench leaves more disorder than a real glass has, and the composition may really crystallise or unmix. VASP then calculated the cells in r²SCAN+rVV10 at one k-point, without spin. A cell counts as relaxed if no force is over 0.15 eV/Å. A learned potential proposes how the ions follow a strain or a field, and directions in which it slides are pinned. That can leave one cell's modulus a fifth too high. The moduli are Voigt's averages, an upper bound. Neighbours are counted within 1.32 times the cation's usual distance to its three nearest anions, and their means are over the cations. The mean bond length averages each kind of bond's median. The formation energy is from the elements' crystals and molecules, whose runs had their own cutoff and k-meshes, with no correction. The electrons' responses are plain r²SCAN's. The spectrum is of independent electrons on a finer mesh, with the empty bands raised by HSE06's shift. Tauc's line is fitted where α is 30,000 to 100,000 per cm, and no gap is given where it ends well below the cells' lowest transitions. The index is at 633 nm, from ε∞ in a finite field, with that spectrum's dispersion.", "check_against_measurements": {"summary": "Against measurements on dense films and bulk glasses of oxides and oxynitrides, this method's mean error, and its root-mean-square error in a change, were: density 1% low and 5% (45 cases); Young's modulus 18% low and 21% (29 cases); index 1% high and 3% (34 cases); dielectric constant κ 3% low and 37% (76 cases); Tauc gap 13% low and 23% (31 cases, and 1 with no value). Over amorphous materials of all sorts, they were 1% high and 2% for 50 bond lengths, and 1% high and 13% for 53 coordination numbers. No formation energy or thermal conductivity was compared.", "properties": {"density": {"bar": "met", "least_change_taken_as_resolved": "12%"}, "Young's modulus": {"bar": "missed, with an error in a change of 21% (23% among films), against a bar of 11% and 64% for predicting no change", "least_change_taken_as_resolved": "26%"}, "refractive index": {"bar": "missed, with an error in a change of 4.1% among films, against a bar of 3.5% and 19% for predicting no change", "least_change_taken_as_resolved": "7%"}, "dielectric constant κ": {"bar": "missed, with an error in a change of 37% (45% among films), against a bar of 15% and 90% for predicting no change", "least_change_taken_as_resolved": "57%"}, "Tauc gap": {"bar": "missed, with an error in a change of 23%, against a bar of 9% and 39% for predicting no change", "least_change_taken_as_resolved": "26%"}, "mean bond length": {"bar": "missed, with an error in a change of 2.7% among films, against a bar of 2% and 22% for predicting no change", "least_change_taken_as_resolved": "4%"}, "mean coordination number": {"bar": "missed, with an error in a change of 13% (15% among films), against a bar of 10% and 69% for predicting no change", "least_change_taken_as_resolved": "17%"}}}, "density_g_per_cm3": {"mean": 2.435, "standard_error": 0.048, "cells": 6}, "youngs_modulus_gpa": {"mean": 65.605, "standard_error": 2.191, "cells": 6}, "refractive_index": {"mean": 1.518, "standard_error": 0.011, "cells": 4}, "static_dielectric_constant": {"mean": 4.325, "standard_error": 0.142, "cells": 4}, "tauc_gap_ev": {"mean": 6.617, "standard_error": 0.315, "cells": 4}, "mean_coordination": {"mean": 4.07, "standard_error": 0.019, "cells": 6}, "mean_bond_length_angstrom": {"mean": 1.655, "standard_error": 0.005, "cells": 6}, "formation_energy_ev_per_atom": {"mean": -3.012, "standard_error": 0.006, "cells": 6}, "reuss_lower_bound_on_youngs_modulus_gpa": 59.564, "neighbours": {"O": {"Si": {"number": 1.842, "median_distance_angstrom": 1.62}, "Zr": {"number": 0.192, "median_distance_angstrom": 1.992}}, "Si": {"O": {"number": 4.005, "median_distance_angstrom": 1.62}}, "Zr": {"O": {"number": 4.812, "median_distance_angstrom": 1.992}}}, "spectrum": {"note": "Near and below the gap it includes the defect states that so fast a quench leaves.", "photon_energy_ev": [5.6, 6.1, 6.6, 7.1, 7.6, 8.1, 8.6, 9.1, 9.6], "epsilon_2": [0.0, 0.004, 0.036, 0.136, 0.449, 0.599, 0.657, 0.797, 0.931]}, "notes_on_the_results": {"remarks": ["HSE06's highest filled and lowest empty levels at Γ, which may be a defect's, lie 5.85, 7.00, 6.34, 7.02 eV apart in the cells. It puts the six levels on each side of the gap 1.24 eV further apart, on average, than r²SCAN does.", "Tauc's line is fitted to the cells' mean r²SCAN spectrum of independent electrons, raised by that much, where α is 30,000 to 100,000 cm⁻¹. α first reaches 10,000 cm⁻¹ at 6.80 eV and 100,000 cm⁻¹ at 7.65 eV.", "The cells' own indices are 1.536, 1.495, 1.534, 1.505, and those cells' mean density is 2.468 g/cm³."]}, "run_times": ["melt and quench on the learned potential PET-MAD-S 1.6 (with VASP's single points, to correct its pressure), 4 runs (99 to 102 atoms): 6,710 to 9,111 s each on 4 vCPUs (AMD EPYC).", "r²SCAN+rVV10 relaxation in VASP, 6 runs (99 to 102 atoms): 283 to 610 s each on 16 vCPUs (AMD EPYC, Intel Xeon).", "r²SCAN response to a field in VASP, 4 runs (99 to 102 atoms): 1,082 to 1,801 s each on 16 vCPUs (AMD EPYC, Intel Xeon).", "r²SCAN response to a field in VASP (again, by damped steps, as the Born charges had missed their sum rule), 2 runs (99 to 102 atoms): 1,993 to 2,353 s each on 16 vCPUs (AMD EPYC).", "r²SCAN+rVV10 force constants in VASP, 4 runs (99 to 102 atoms): 412 to 802 s each on 16 vCPUs (AMD EPYC, Intel Xeon).", "r²SCAN+rVV10 elastic constants in VASP, 6 runs (99 to 102 atoms): 747 to 1,479 s each on 16 vCPUs (AMD EPYC, Intel Xeon).", "HSE06 levels in VASP, 4 runs (99 to 102 atoms): 142 to 215 s each on 16 vCPUs (AMD EPYC, Intel Xeon).", "r²SCAN optical spectrum in VASP, 4 runs (99 to 102 atoms): 450 to 671 s each on 16 vCPUs (AMD EPYC, Intel Xeon).", "melt and quench on the learned potential PET-MAD-S 1.6, 2 runs (99 atoms): 4,479 to 6,339 s each on 4 vCPUs (AMD EPYC)."]}